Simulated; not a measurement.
{"step": "Ta(NH2)I2* → Ta(NH2)I* + I*", "face": "ε-TaN(10-11)", "about": "Part of a network of reactions for the thermal atomic layer deposition of TaN on itself. The slab was cut from the crystal at rev-vdW-DF2's lattice (a = 5.210, c = 2.913 Å), and is 9.2 Å thick, with its lowest 58% of atoms held and N outermost. In rev-vdW-DF2 it had the lowest surface energy of 12 endings with the film's own formula, of 4 low-index faces that aren't polar, each in its smallest cell. In rev-vdW-DF2's tests of this slab with Cl, CO and an adatom, a finer k-mesh than the energies' moved an energy of adsorption by up to 0.02 eV (0.7%), a wider cell (where the site was the same) by 0.006 eV (0.3%), and more held layers by 0.03 eV (1.1%), where the percentages are of those energies' mean size. Vibrations are taken on a rigid slab, so by the reduced mass the stretch of a bond to one of its N, other than H's, can be a quarter or more too low. The film is taken to be this form of the crystal, though it may grow in another, or be amorphous.", "method": "Plane-wave PAW DFT in our DFT code. rev-vdW-DF2 made the structures and vibrations, from starts that learned potentials proposed, and r²SCAN+rVV10, optB88-vdW and RPBE are single points on those structures. optB88-vdW is close kin to rev-vdW-DF2, so their agreement shows little, and RPBE has no dispersion, so it binds large fragments too weakly. A star marks what is adsorbed. Each fragment is alone in its cell on a clean face, where a film that grows is crowded and rough. Energies are electronic, with no zero-point energy unless they say so. The slab is Ta48N48, with its lowest 56 atoms held, in a cell of 1.12 nm² by 25 Å, with a dipole correction. Its k-mesh is 2×2 shifted for structures and 3×3 shifted for energies, which are extrapolated from a Gaussian smearing of 0.2 eV. Each energy had a search for lower electronic states. rev-vdW-DF2's also tested for a magnet, and the other methods have spin only where it found one. Wavenumbers are with the slab held still, so by the reduced mass the stretch of a bond to one of its atoms is too low, by up to about half where that atom is much the lighter. Reactants and products are each at their lowest found, and apart, from runs that aren't among those timed here. Atoms count as bonded within 1.22 times the sum of their covalent radii plus 0.1 Å, and hollows of different stacking aren't told apart.", "search": "The learned potential PET-MAD began 18 scans and 40 guesses with the bonds half made, and refined the lowest, which it also tried at 24 other places. Another learned potential climbed from 32 copies of the lowest tops. DFT tried 3 of the lowest paths, and a lower one may exist. Moves between sites and conformers are taken to be faster than the step. One calculator jumped between all these structures, which is the likely cause of any warning on its trajectory's energy.", "known_errors": ["Against 15 barriers of small molecules on Ru, Rh, Ir and NiAl, derived from measurements (three are those of functionals that match molecular beams, one of them RPBE), the mean absolute error was 0.41 eV (46% of the mean size) in rev-vdW-DF2, 0.50 (55%) in r²SCAN+rVV10, 0.35 (39%) in optB88-vdW and 0.16 (18%) in RPBE. On average rev-vdW-DF2 put the 7 from the gas 0.56 eV (77%) too low, the 5 splittings on the surface 0.29 eV (31%) too low and the 3 recombinations 0.28 eV (22%) too high. In rev-vdW-DF2, 29 differences between them of over 0.2 eV (0.87 on average) were 58% off, and 86% had the right sign. So rev-vdW-DF2 missed our pass mark (0.2 eV and 25%, with differences under 50% off and 85% right in sign). RPBE met it. Trends between faces are barely tested. No measured case had a halogen, a precursor or a large ligand, or was on Mo or a silicide.", "In all 26 whole reactions that were checked against tabulated enthalpies (of metal halides, carbonyls and RuO₄), all four methods put the way from the gaseous precursor to the film too far uphill, by a mean 1.6 to 1.9 eV a molecule (47% to 57% of the mean size). Their spread doesn't show this error, and how it's shared among the steps is unknown.", "A random 162 steps were searched again on PET-MAD alone, about three times as hard and from another seed. In rev-vdW-DF2 its top was over 0.1 eV lower (about 14% of a typical barrier) in 24, and that much higher in 11. Only 10 of the lower ones were converged saddles that lead to the products, and those were at most 0.5 eV lower.", "As a test of the program alone, VASP made r²SCAN+rVV10 single points on the same structures for 1099 steps of smaller fragments without spin. Its barriers differed from our DFT code's by a mean 0.004 eV (0.6% of their mean size), and by at most 0.03."], "outcome": "The top is a saddle that was converged on DFT's forces, with a negative curvature along its mode. DFT relaxations from its two sides gave the structures before and after it. Those could stop at 0.05 eV/Å, so either may be a shelf and no true minimum.", "top_above_the_reactants_eV": {"rev-vdW-DF2": 0.11, "r²SCAN+rVV10": 0.1, "optB88-vdW": 0.18, "RPBE": 0.13, "range": "0.08 eV, 62% of their mean size (0.08 eV without RPBE)"}, "reaction_energy_eV": {"rev-vdW-DF2": -0.53, "r²SCAN+rVV10": -0.6, "optB88-vdW": -0.47, "RPBE": -0.58, "range": "0.13 eV, 24% of their mean size (0.13 eV without RPBE)", "signs": "agree"}, "rates": {"about": "By transition-state theory, at kT/h over the highest in free energy of the top and the two sides, with no tunnelling, diffusion or count of equivalent paths. Where two fragments meet, a constant is per site, and is to be multiplied by both coverages. The adsorbate's atoms vibrate harmonically on a rigid slab, with imaginary modes and those under 50 cm⁻¹ raised to that, which understates the entropy of what is loosely bound.", "°C": [200, 300, 400], "forward": {"rev-vdW-DF2_zero_point_change_to_the_top_eV": 0.0, "rev-vdW-DF2_prefactor_over_the_top_at_300_°C_per_s": "1.3e+12", "log10_rate_constant_per_s": {"rev-vdW-DF2": [10.9, 11.1, 11.3], "r²SCAN+rVV10": [11.1, 11.3, 11.4], "optB88-vdW": [10.3, 10.6, 10.8], "RPBE": [10.7, 11.0, 11.2], "range": [0.8, 0.7, 0.6], "range_without_RPBE": [0.8, 0.7, 0.6]}}, "backward": {"rev-vdW-DF2_zero_point_change_to_the_top_eV": 0.0, "rev-vdW-DF2_prefactor_over_the_top_at_300_°C_per_s": "1.5e+12", "log10_rate_constant_per_s": {"rev-vdW-DF2": [5.3, 6.5, 7.3], "r²SCAN+rVV10": [4.7, 6.0, 6.9], "optB88-vdW": [5.3, 6.5, 7.3], "RPBE": [4.6, 5.9, 6.8], "range": [0.7, 0.6, 0.5], "range_without_RPBE": [0.6, 0.5, 0.4]}}}, "in_rev-vdW-DF2": {"apart": {"Ta(NH2)I2*": "Ta to 1 N and 4 Ta; I to 1 Ta; N to 1 Ta", "Ta(NH2)I*": "Ta to 2 N and 4 Ta; N to 1 Ta", "I*": "I to 2 Ta"}, "along_the_path": {"before": {"eV_against_the_top_on_the_structures_mesh": -0.05, "parting_Ta1–I2_Å": 2.97, "bonded": "Ta to 2 N and 4 Ta; I to 1 Ta; N to 1 Ta"}, "top": {"eV_against_the_top_on_the_structures_mesh": 0.0, "parting_Ta1–I2_Å": 3.31, "bonded": "Ta to 2 N and 4 Ta; I to 1 Ta; N to 1 Ta"}, "after": {"eV_against_the_top_on_the_structures_mesh": -0.14, "parting_Ta1–I2_Å": 4.05, "bonded": "Ta to 2 N and 4 Ta; I to 2 Ta; N to 1 Ta"}}, "at_the_top": {"bonds_to_the_slab_Å": {"Ta1–N(s)": [1.96, 2.1], "Ta1–Ta(s)": [2.82, 3.06, 3.06, 3.5], "I2–Ta(s)": [2.92], "N4–Ta(s)": [2.14]}, "own_bonds_Å": {"Ta1–I2": 3.31, "Ta1–I3": 2.71, "Ta1–N4": 2.18, "N4–H5": 1.03, "N4–H6": 1.03}, "bader_charge_e": 0.14, "bader_charges_e": {"Ta1": 1.68, "I2": -0.48, "I3": -0.52, "N4": -1.3, "H5": 0.38, "H6": 0.37}, "work_function_eV": {"clean": 4.28, "with_it": 4.68}, "d_band_centre_of_the_bonded_atoms_when_clean_eV": 0.95, "largest_move_of_a_slab_atom_Å": 0.16, "wavenumbers_cm-1": "35i 22 28 48 79 103 123 166 176 210 426 493 582 684 743 1478 3325 3404", "structure_Å": "Ta1 0.00 0.00 1.07; I2 1.07 -2.98 2.02; I3 -1.05 0.78 3.44; N4 2.08 0.35 1.61; H5 2.44 -0.41 2.19; H6 2.33 1.24 2.06; Ta(s) -1.54 0.28 -1.28; Ta(s) 0.41 2.89 -0.87; Ta(s) 0.49 -2.38 -0.78; N(s) 0.53 0.83 -0.79; Ta(s) 2.64 0.20 -0.46; N(s) -1.13 -1.31 0.14"}}, "run_times": ["a search for a fragment's poses with the learned potential PET-MAD (102 atoms): 598 s on 16 vCPUs (AMD EPYC).", "a search for a step's saddles with the learned potential PET-MAD (102 atoms): 636 s on 16 vCPUs (Intel Xeon).", "rev-vdW-DF2 search for a saddle and its ends in our DFT code, with the learned potential PET-MAD choosing the steps, 2 runs (102 atoms): 564 to 1,470 s each on 16 vCPUs (AMD EPYC, Intel Xeon).", "rev-vdW-DF2 relaxation of a slab in our DFT code (96 atoms): 72 s on 16 vCPUs (AMD EPYC).", "rev-vdW-DF2 single point on a slab in our DFT code, with a search for lower electronic states, 3 runs (96 to 102 atoms): 51 to 1,028 s each on 16 vCPUs (Intel Xeon).", "r²SCAN+rVV10 single point on a slab in our DFT code, with a search for lower electronic states, 2 runs (96 to 102 atoms): 514 to 1,074 s each on 16 vCPUs (Intel Xeon).", "optB88-vdW single point on a slab in our DFT code, with a search for lower electronic states, 2 runs (96 to 102 atoms): 78 to 197 s each on 16 vCPUs (AMD EPYC, Intel Xeon).", "RPBE single point on a slab in our DFT code, with a search for lower electronic states, 2 runs (96 to 102 atoms): 153 to 155 s each on 16 vCPUs (Intel Xeon).", "searches for saddles and their ends with a learned potential, and not DFT (102 atoms): 38 s on one shared H100.", "rev-vdW-DF2 force constants of an adsorbate by finite differences in our DFT code (102 atoms): 1,220 s on 16 vCPUs (AMD EPYC)."]}